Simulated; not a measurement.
{"material": "amorphous Ge₄₉Si₈Te₂₉Se₁₄", "family": "selector and phase-change alloys", "design": {"base": "Ge", "second": "Si", "second_percent": 8, "third": "Te", "third_percent": 29, "fourth": "Se", "fourth_percent": 14}, "nominal_atomic_percent": {"Ge": 49.0, "Se": 14.0, "Si": 8.0, "Te": 29.0}, "method": "One cell of this glass, which learned potentials quenched from the melt and DFT then relaxed. One cell's values scatter about the glass's. The melts were cooled under a load, which was chosen to bring six trial glasses near their measured densities. So fast a quench leaves more disorder than a real glass has, and the composition may really crystallise or unmix. VASP then calculated the cells in r²SCAN+rVV10 at one k-point, without spin. A cell counts as relaxed if no force is over 0.15 eV/Å. A learned potential proposes how the ions follow a strain or a field, and directions in which it slides are pinned. That can leave one cell's modulus a fifth too high. The moduli are Voigt's averages, an upper bound. Neighbours are counted within 0.4 Å of the sum of their covalent radii but not across four-membered rings, and their means are over the atoms. The mean bond length averages each kind of bond's median. The formation energy is from the elements' crystals and molecules, whose runs had their own cutoff and k-meshes, with no correction. The electrons' responses are plain r²SCAN's. The spectrum is of independent electrons on a finer mesh, with the empty bands raised by HSE06's shift. Tauc's line is fitted where α is 100,000 to 400,000 per cm. The index is at 1550 nm, from that spectrum alone. The index leaves out the defects' absorption, below the Tauc gap or under 0.25 eV in r²SCAN. A nearly gapless cell's index can be a fifth from the others'.", "check_against_measurements": {"summary": "Against measurements on chalcogenide films and glasses, this method's mean error, and its root-mean-square error in a change, were: density 3% low and 4% (32 cases, and 1 with no value); Young's modulus 14% low and 20% (32 cases); index 7% high and 11% (18 cases); dielectric constant κ 4% high and 24% (8 cases, and 2 with no value); Tauc gap 22% low and 29% (27 cases). Over amorphous materials of all sorts, they were 1% high and 2% for 50 bond lengths, and 1% high and 13% for 53 coordination numbers. Between like materials the Tauc gap did no better than predicting no change. There were too few cases to judge dielectric constant κ. No formation energy or thermal conductivity was compared.", "properties": {"density": {"bar": "met", "least_change_taken_as_resolved": "10%"}, "Young's modulus": {"bar": "missed, with an error in a change of 20%, against a bar of 13% and 44% for predicting no change", "least_change_taken_as_resolved": "22%"}, "refractive index": {"bar": "missed, with an error in a change of 11%, against a bar of 3.5% and 22% for predicting no change", "least_change_taken_as_resolved": "13%"}, "mean bond length": {"bar": "missed, with an error in a change of 2.7% among films, against a bar of 2% and 22% for predicting no change", "least_change_taken_as_resolved": "4%"}, "mean coordination number": {"bar": "missed, with an error in a change of 13% (15% among films), against a bar of 10% and 69% for predicting no change", "least_change_taken_as_resolved": "17%"}}, "failed": {"Tauc gap, between like materials": "an error in a change of 29%, against a bar of 9% and 24% for predicting no change"}}, "atoms_in_the_cell": {"Ge": 49, "Se": 14, "Si": 8, "Te": 29}, "density_g_per_cm3": 5.14, "youngs_modulus_gpa": 37.929, "mean_coordination": 3.16, "mean_bond_length_angstrom": 2.581, "formation_energy_ev_per_atom": 0.027, "bulk_modulus_gpa": 25.614, "shear_modulus_gpa": 15.133, "failures": [], "structure_from_the_learned_potential": {"cubic_cell_side_angstrom": 14.11, "positions_angstrom": {"Ge": [[5.334, 13.302, 13.608], [8.304, 4.337, 8.152], [11.684, 3.588, 3.121], [11.447, 4.921, 5.229], [2.415, 1.945, 12.639], [3.923, 9.862, 4.209], [9.161, 0.851, 9.712], [8.645, 12.501, 6.706], [1.37, 5.43, 3.254], [2.305, 12.171, 6.298], [3.223, 3.947, 2.109], [2.949, 0.053, 0.045], [6.424, 1.792, 12.347], [9.37, 12.061, 12.444], [1.019, 7.045, 11.619], [2.881, 4.198, 13.713], [8.817, 4.329, 10.864], [7.741, 3.611, 3.019], [8.057, 12.84, 10.5], [13.013, 4.6, 7.161], [13.344, 7.606, 9.952], [12.935, 3.655, 12.84], [9.503, 8.407, 10.371], [11.909, 12.328, 11.89], [7.639, 7.559, 7.037], [4.53, 13.367, 6.758], [7.229, 10.399, 0.952], [5.087, 6.817, 1.595], [3.092, 9.462, 10.314], [11.652, 4.671, 0.775], [4.46, 13.955, 9.266], [11.606, 8.791, 6.834], [0.425, 3.148, 5.816], [3.768, 1.917, 10.53], [13.235, 10.262, 12.05], [0.422, 10.116, 0.126], [6.417, 11.96, 5.855], [0.679, 5.244, 13.229], [5.793, 9.48, 5.81], [4.43, 5.411, 12.038], [8.441, 0.862, 6.625], [9.782, 7.721, 3.234], [8.031, 5.219, 13.114], [0.868, 12.683, 0.316], [0.376, 6.685, 6.967], [7.035, 1.63, 4.67], [0.009, 1.633, 11.98], [12.03, 3.099, 8.854], [13.696, 10.415, 3.469]], "Se": [[10.488, 1.465, 3.619], [2.916, 11.976, 3.857], [9.548, 9.306, 5.396], [8.709, 9.861, 13.233], [7.149, 1.672, 8.493], [9.691, 6.155, 0.517], [10.581, 10.319, 9.164], [8.902, 2.101, 11.849], [2.416, 2.987, 8.879], [11.837, 8.272, 11.879], [0.927, 0.817, 6.288], [5.557, 3.606, 10.705], [2.096, 13.323, 9.565], [5.001, 11.0, 0.465]], "Si": [[10.278, 11.512, 5.229], [11.651, 13.906, 2.518], [10.335, 12.021, 2.948], [1.202, 1.074, 8.544], [13.272, 13.844, 13.156], [8.208, 12.263, 2.069], [13.365, 1.313, 9.749], [8.538, 11.263, 8.765]], "Te": [[0.428, 10.061, 9.689], [6.473, 3.473, 0.267], [6.379, 7.156, 12.485], [14.092, 13.103, 2.856], [3.049, 6.61, 9.975], [11.476, 10.083, 1.855], [13.549, 6.536, 1.047], [2.321, 5.003, 5.886], [5.488, 12.236, 11.052], [10.099, 6.708, 8.284], [11.52, 4.795, 10.861], [8.876, 5.489, 4.967], [0.052, 2.809, 3.197], [5.368, 4.877, 3.586], [7.1, 8.443, 2.698], [2.839, 8.014, 2.715], [4.68, 1.717, 5.811], [8.33, 13.792, 0.099], [6.857, 9.401, 8.962], [12.703, 11.449, 5.897], [12.859, 7.204, 4.711], [10.798, 2.019, 6.77], [6.016, 5.648, 7.94], [3.468, 1.31, 2.318], [12.127, 13.233, 9.432], [6.391, 13.327, 3.49], [3.263, 9.628, 6.9], [11.597, 1.027, 0.37], [2.477, 8.839, 12.974]]}}, "structure_relaxed_by_dft": {"cubic_cell_side_angstrom": 14.053, "positions_angstrom": {"Ge": [[5.18, 13.361, 13.554], [8.397, 4.402, 8.034], [11.604, 3.577, 3.031], [11.24, 4.813, 5.156], [2.382, 2.018, 12.548], [3.786, 9.651, 4.138], [9.39, 0.923, 9.65], [8.572, 12.436, 6.689], [1.305, 5.37, 3.327], [2.233, 11.938, 6.274], [3.214, 3.95, 2.151], [2.855, 0.148, 0.064], [6.677, 1.541, 12.244], [9.315, 12.139, 12.305], [1.072, 7.114, 11.638], [2.943, 4.213, 13.668], [8.959, 4.444, 10.858], [7.661, 3.55, 3.006], [7.852, 13.01, 10.482], [12.546, 4.34, 7.221], [13.204, 7.505, 10.051], [12.941, 3.795, 12.798], [9.481, 8.363, 10.395], [11.845, 12.339, 11.82], [7.502, 7.653, 7.015], [4.5, 13.172, 6.804], [7.185, 10.487, 0.953], [5.337, 6.723, 1.534], [3.04, 9.522, 10.088], [11.623, 4.711, 0.78], [4.354, 13.752, 9.323], [11.609, 8.793, 6.891], [0.248, 3.084, 5.836], [3.815, 1.886, 10.494], [13.194, 10.298, 11.987], [0.505, 10.165, 0.075], [6.376, 11.792, 5.8], [0.764, 5.342, 13.298], [5.756, 9.33, 5.595], [4.48, 5.314, 11.922], [8.614, 0.827, 6.412], [10.053, 8.001, 3.258], [8.028, 5.104, 13.138], [0.877, 12.701, 0.278], [0.041, 6.445, 7.216], [7.017, 1.577, 4.625], [14.038, 1.732, 11.812], [11.327, 2.679, 8.673], [13.734, 10.38, 3.389]], "Se": [[10.242, 1.556, 3.251], [2.806, 11.795, 3.821], [9.571, 9.341, 5.4], [8.641, 9.96, 13.175], [7.499, 1.844, 8.311], [9.492, 5.919, 0.849], [10.449, 10.344, 9.215], [9.144, 2.18, 11.789], [2.44, 2.993, 8.871], [11.742, 8.338, 11.968], [1.078, 0.815, 6.222], [5.626, 3.519, 10.635], [1.966, 13.291, 9.586], [4.919, 11.092, 0.624]], "Si": [[10.34, 11.554, 5.282], [11.575, 13.909, 2.421], [10.266, 12.058, 3.002], [1.168, 1.119, 8.49], [13.295, 13.834, 12.988], [8.179, 12.351, 2.04], [13.193, 1.414, 9.566], [8.402, 11.32, 8.823]], "Te": [[0.321, 10.004, 9.578], [6.424, 3.3, 0.237], [6.353, 7.067, 12.425], [14.005, 13.077, 2.819], [3.076, 6.569, 9.966], [11.367, 10.074, 1.876], [13.487, 6.584, 1.162], [2.103, 5.024, 6.053], [5.206, 12.031, 11.165], [10.13, 6.778, 8.228], [11.652, 4.919, 10.826], [8.65, 5.119, 5.211], [0.015, 2.781, 3.169], [5.334, 4.888, 3.623], [7.216, 8.492, 2.664], [2.917, 7.903, 2.446], [4.716, 1.614, 5.909], [8.523, 13.905, 0.115], [6.692, 9.466, 8.962], [12.819, 11.418, 5.873], [12.707, 7.08, 4.862], [11.218, 1.177, 6.405], [5.98, 5.597, 7.804], [3.421, 1.298, 2.364], [12.175, 13.148, 9.367], [6.286, 13.272, 3.479], [3.144, 9.331, 6.787], [11.809, 1.174, 0.339], [2.593, 8.972, 12.851]]}}, "run_times": ["melt and quench on a learned NEP in LAMMPS, and an anneal on PET-MAD-S 1.6, 6 runs (100 atoms): 1,142 to 2,026 s each on 4 vCPUs (AMD EPYC).", "r²SCAN+rVV10 relaxation in VASP, 6 runs (100 atoms): 509 to 2,410 s each on 16 vCPUs (AMD EPYC, Intel Xeon).", "r²SCAN response to a field in VASP, 3 runs (100 atoms): 2,787 to 3,715 s each on 16 vCPUs (AMD EPYC).", "r²SCAN+rVV10 force constants in VASP, 3 runs (100 atoms): 365 to 532 s each on 16 vCPUs (AMD EPYC, Intel Xeon).", "r²SCAN+rVV10 elastic constants in VASP, 6 runs (100 atoms): 603 to 3,683 s each on 16 vCPUs (AMD EPYC, Intel Xeon).", "HSE06 levels in VASP, 4 runs (100 atoms): 196 to 229 s each on 16 vCPUs (AMD EPYC, Intel Xeon).", "r²SCAN optical spectrum in VASP, 4 runs (100 atoms): 391 to 748 s each on 16 vCPUs (AMD EPYC, Intel Xeon).", "r²SCAN response to a field in VASP, with no result: 4,590 s on 16 vCPUs (AMD EPYC)."]}